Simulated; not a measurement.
{"formula": "Nb2BS", "space_group": "P6_3/mmc", "property": "Bader charges", "method": {"name": "r²SCAN, with Bader's analysis of the density", "program": "our DFT code", "known_error": "In our tests on over 100 crystals, our DFT code's and VASP's mean charges of an element differed by 0.01 e in the median, and by about 0.3 e at most, in perchlorates, where our DFT code's match a calculation with all the electrons."}, "notes": ["A Bader charge is not an oxidation state: in a salt it's usually smaller, and in an alloy it also counts how the atoms share the space.", "Our own script averages the atoms' charges, and gives any maximum of the density on a bond between two like atoms of a non-metal or metalloid to those atoms.", "Electrons between the atoms, as in an electride, count as an atom's unless the density has a maximum there."], "values": {"mean_charges_e": {"Nb": 1.43, "B": -1.63, "S": -1.23}, "mean_basin_volumes_Å3": {"Nb": 12.8, "B": 12.3, "S": 18.9}}, "structure": {"cell": {"a": 3.365, "c": 11.594}, "sites": [["Nb", "4f", "1/3", "2/3", 0.6002], ["B", "2a", 0, 0, 0], ["S", "2c", "1/3", "2/3", 0.25]], "relaxed_in": "r²SCAN", "starting_structure": "a calculated one from the Materials Project"}, "ground_state": {"method": "r²SCAN", "program": "our DFT code", "energy_above_hull_meV_per_atom": 0, "magnetic_order": "none"}, "run_times": {"this_property": ["Our DFT code, r²SCAN single point with Bader charges (8 atoms, 1,125 k-points): 21 s on 4 vCPUs (AMD EPYC)."]}}